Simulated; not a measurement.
{"material": "amorphous SiO₂/largely crystalline HfO₂ with an oxide layer of 50% Ge and 50% Ti", "family": "dipole layers between amorphous silica and largely crystalline hafnia", "design": {"dopant": "Ge", "codopant": "Ti", "share": 50}, "added_cations_1e14_per_cm2": {"Ge": 3.63, "Ti": 3.63}, "method": "Learned potentials made this structure. NEP89 quenched the two films, and PET-MAD relaxed them, and then, with every mass set to 25 u, melted the middle of the stack at 5000 K, held it at 3200 K for 4.5 ps, cooled it to 1400 K in 9 ps and then to 100 K, and relaxed it. r²SCAN at 500 eV (PAW, Γ point, dipole correction) then relaxed it for up to 12 steps, towards 0.12 eV/Å. Atoms tagged 0 stayed where the potentials put them, and those tagged 2 moved as one body. The undoped stacks' and crystalline oxides' values were calculated beforehand in the DFT code, with the same PAW files. A threshold shift is the vacuum step of a blank, which is the same stack with a layer of HfO₂, less this stack's.", "check_against_measurements": "This method missed its check: for six elements, differences between mean shifts were 0.32 V off, where 0.25 was allowed and predicting no change gives 0.44. That supports a large change's direction, and not its size. The other quantities are unchecked. No measured shift was compared for Ge. Measured with Ti alone, in other stacks: about +0.25 V for 1 nm of its oxide (Maeng et al., Applied Physics Letters 96, 082905, 2010).", "limits": "There is no silicon channel, gate metal or fixed charge, and the layer was put at the interface by hand. The potentials have no explicit long-range electrostatics. PET-MAD's energies favour large dipoles more than r²SCAN's do, so it probably exaggerates differences between layers. The slab's free faces can set its gap. The melt's height is fixed by an assumed volume for each oxide, which the added thickness mostly repeats.", "note": "This is one small glass. Its step scatters from glass to glass by 0.6 to 1.2 V, depending on the layer, so only the mean of many is a prediction. A state's shares are as the DFT code divides it among the atoms, and another division would give other shares.", "zero_of_the_shifts": "The blank only adds HfO₂ to HfO₂, which should shift nothing, yet its vacuum step lies 0.26 ± 0.05 V from that of the stack with no layer, for an unknown cause. So the zero of these shifts is unsure by about that much, and those from the blank were mostly more negative than the measured ones. This layer's mean shift is negative from the blank and positive from the stack with no layer, so the calculation doesn't show which way it moves a threshold.", "threshold_shift_of_all_cells_V": {"mean": -0.12, "standard_error": 0.07, "cells": 124, "mean_from_the_stack_with_no_layer": 0.134}, "r2SCAN": {"vacuum_step_hafnia_less_silica_eV": -2.041, "slab_gap_eV": 3.661, "highest_filled_state_shares": {"O": 0.94, "Si": 0.01, "Hf": 0.05, "Ti": 0.0, "Ge": 0.0}, "lowest_empty_state_shares": {"O": 0.21, "Si": 0.01, "Hf": 0.02, "Ti": 0.75, "Ge": 0.01}, "threshold_shift_V": 0.765, "largest_force_left_eV_per_angstrom": 0.095, "dopants": {"Ge": {"effective_coordination_number": 4.32, "oxygen_bond_angstrom": 1.782, "share_of_its_oxygens_on_Si": 0.12, "share_of_its_oxygens_on_Hf": 0.82}, "Ti": {"effective_coordination_number": 4.04, "oxygen_bond_angstrom": 1.836, "share_of_its_oxygens_on_Si": 0.36, "share_of_its_oxygens_on_Hf": 0.5}}, "Si_O_Si_bridges": 42, "oxygens_on_one_Si": 12, "O_O_bonds": 0}, "structure_from_the_learned_potentials": {"cell_angstrom": [10.5, 10.5, 29.0], "elements": "O O O O O O Si O Si Si Si O O O O O Si Si Si O O O O O O Si Si Si O O O Si O O O O Si O O O O Si O O O O Si Si O O Si Si O O Si O O O O O Si Si Si Si O O O Si O O O Si O O Hf O O Hf Hf Hf O O O Hf O O O O Hf O O O Hf O O Hf O O O O Hf O Hf O O Hf O O O O O O Hf Hf Hf O Hf Hf O O O Hf Hf O Hf O O O Hf O Hf O O O O O O O O Hf Hf O O Hf O O O O O O Ti Ge Ti O Ti Ge Ge Ti O O O O O O O Ge O O", "tags": "010001100100101110101101100111011110100001101111011100001100000110101010222211121121122122122121222111221222211122111111122211121211212121222211111111111111111111111111", "positions_angstrom": [[2.609, 7.785, 8.21], [8.39, 5.548, 11.979], [5.663, 5.964, 8.427], [4.306, 8.141, 6.262], [8.296, 1.01, 6.099], [8.031, 8.259, 11.832], [8.992, 2.323, 10.988], [8.242, 5.737, 7.422], [5.286, 4.387, 8.361], [1.525, 1.994, 16.584], [10.488, 8.053, 6.376], [6.395, 3.799, 7.352], [1.277, 3.59, 12.786], [2.153, 3.563, 5.642], [5.382, 3.755, 9.843], [1.191, 9.808, 9.422], [2.1, 4.579, 11.794], [8.825, 5.439, 5.936], [1.275, 8.252, 8.993], [3.838, 4.085, 7.699], [5.088, 1.162, 10.201], [1.572, 6.02, 12.3], [0.274, 1.742, 5.932], [7.507, 2.301, 10.329], [6.011, 6.592, 11.915], [6.728, 1.001, 6.429], [0.624, 3.317, 6.176], [5.002, 7.755, 12.494], [7.703, 6.792, 9.739], [9.79, 0.9, 10.716], [6.477, 1.127, 8.057], [5.847, 0.159, 9.186], [1.358, 2.76, 15.209], [7.011, 9.91, 10.038], [5.793, 2.59, 12.286], [6.797, 8.0, 7.446], [0.777, 3.394, 9.332], [1.538, 8.068, 5.858], [9.853, 0.628, 8.126], [2.889, 5.972, 6.187], [6.051, 10.086, 6.005], [1.956, 7.49, 11.794], [1.335, 1.87, 9.384], [4.785, 4.361, 5.282], [5.559, 9.187, 12.028], [1.791, 4.322, 10.21], [0.877, 3.996, 14.312], [0.287, 0.636, 9.446], [9.567, 6.902, 5.638], [9.848, 3.428, 10.129], [7.087, 9.569, 11.636], [7.559, 6.774, 11.349], [9.976, 4.324, 5.606], [4.895, 9.647, 8.327], [7.15, 6.618, 8.239], [6.222, 2.207, 5.445], [2.094, 9.893, 18.172], [1.251, 7.45, 10.356], [7.487, 4.775, 5.173], [0.604, 3.731, 7.731], [3.409, 4.463, 6.165], [5.507, 8.925, 7.008], [6.265, 3.812, 5.731], [5.935, 2.475, 10.665], [3.568, 7.575, 11.795], [0.049, 7.833, 8.028], [8.194, 1.295, 15.668], [2.859, 7.511, 6.627], [8.756, 2.65, 12.572], [9.984, 9.557, 6.027], [5.733, 0.996, 15.283], [9.77, 0.587, 6.52], [8.813, 3.602, 21.813], [1.82, 8.853, 21.82], [7.063, 10.267, 22.298], [3.563, 1.207, 23.827], [10.258, 8.127, 16.069], [3.642, 0.617, 18.432], [1.695, 3.276, 19.717], [5.315, 2.354, 23.401], [10.498, 2.297, 19.75], [3.693, 4.478, 12.121], [3.568, 8.898, 23.778], [7.364, 1.779, 13.84], [7.259, 7.622, 19.906], [1.816, 6.131, 22.01], [7.066, 6.458, 23.822], [5.098, 7.108, 19.016], [7.064, 5.017, 22.297], [1.815, 3.603, 21.816], [2.968, 1.09, 16.372], [5.318, 3.6, 21.814], [3.564, 10.266, 22.302], [3.25, 0.119, 13.752], [8.814, 8.851, 21.816], [6.952, 6.119, 18.588], [0.066, 6.457, 23.825], [5.313, 0.88, 22.013], [7.065, 1.208, 23.823], [2.421, 8.416, 15.219], [1.458, 6.882, 16.048], [0.413, 10.439, 14.508], [8.814, 2.354, 23.398], [3.566, 3.649, 23.772], [2.507, 7.092, 19.263], [1.817, 7.602, 23.402], [1.815, 0.881, 22.012], [0.064, 1.209, 23.825], [3.567, 6.456, 23.823], [5.132, 2.023, 17.898], [3.445, 6.475, 16.85], [3.467, 2.106, 19.847], [0.065, 10.268, 22.301], [3.565, 5.017, 22.296], [8.814, 9.018, 19.561], [8.441, 10.188, 17.897], [5.259, 3.335, 19.461], [9.646, 10.265, 16.01], [3.482, 4.711, 19.904], [1.36, 8.725, 12.627], [6.924, 4.626, 20.148], [5.316, 7.603, 23.398], [1.815, 2.354, 23.4], [0.064, 8.899, 23.776], [5.569, 8.899, 19.769], [3.684, 9.832, 20.149], [1.977, 2.967, 17.787], [8.815, 0.878, 22.01], [1.664, 8.789, 19.715], [5.313, 8.851, 21.814], [6.848, 0.932, 17.321], [0.004, 9.985, 20.207], [5.316, 6.129, 22.008], [7.384, 2.278, 18.829], [7.062, 8.9, 23.773], [1.514, 5.394, 14.825], [7.065, 3.651, 23.774], [7.114, 10.127, 20.22], [0.062, 3.65, 23.772], [0.065, 5.018, 22.298], [8.816, 7.603, 23.401], [8.816, 6.13, 22.01], [0.139, 4.853, 20.09], [8.831, 3.321, 19.73], [0.277, 1.101, 16.983], [7.509, 0.253, 12.627], [7.933, 9.124, 15.495], [3.918, 2.775, 14.296], [4.838, 5.227, 14.728], [5.392, 10.023, 18.037], [4.88, 3.929, 13.389], [10.087, 6.083, 18.76], [4.944, 6.699, 15.6], [4.98, 7.763, 14.126], [8.358, 4.819, 13.67], [1.848, 9.583, 14.067], [4.024, 1.155, 14.911], [8.379, 7.529, 15.988], [0.756, 5.796, 17.552], [8.687, 7.252, 17.938], [9.786, 4.128, 14.504], [10.394, 7.572, 19.679], [8.749, 4.868, 18.407], [6.877, 3.794, 14.14], [5.222, 4.83, 18.135], [3.751, 6.036, 18.614], [6.512, 6.809, 16.622], [8.281, 6.349, 14.613]]}, "structure_after_r2SCAN": {"cell_angstrom": [10.5, 10.5, 29.0], "elements": "O O O O O O Si O Si Si Si O O O O O Si Si Si O O O O O O Si Si Si O O O Si O O O O Si O O O O Si O O O O Si Si O O Si Si O O Si O O O O O Si Si Si Si O O O Si O O O Si O O Hf O O Hf Hf Hf O O O Hf O O O O Hf O O O Hf O O Hf O O O O Hf O Hf O O Hf O O O O O O Hf Hf Hf O Hf Hf O O O Hf Hf O Hf O O O Hf O Hf O O O O O O O O Hf Hf O O Hf O O O O O O Ti Ge Ti O Ti Ge Ge Ti O O O O O O O Ge O O", "tags": "010001100100101110101101100111011110100001101111011100001100000110101010222211121121122122122121222111221222211122111111122211121211212121222211111111111111111111111111", "positions_angstrom": [[2.609, 7.785, 8.21], [8.383, 5.468, 11.923], [5.663, 5.964, 8.427], [4.306, 8.141, 6.262], [8.296, 1.01, 6.099], [8.041, 8.202, 11.828], [8.975, 2.3, 10.961], [8.242, 5.737, 7.422], [5.286, 4.387, 8.361], [1.45, 1.771, 16.499], [10.488, 8.053, 6.376], [6.395, 3.799, 7.352], [1.279, 3.516, 12.784], [2.153, 3.563, 5.642], [5.374, 3.74, 9.84], [1.168, 9.77, 9.463], [2.091, 4.51, 11.783], [8.825, 5.439, 5.936], [1.271, 8.227, 8.996], [3.838, 4.085, 7.699], [5.086, 1.126, 10.194], [1.572, 5.951, 12.288], [0.274, 1.742, 5.932], [7.49, 2.286, 10.312], [6.013, 6.541, 11.896], [6.728, 1.001, 6.429], [0.624, 3.317, 6.176], [4.99, 7.715, 12.424], [7.708, 6.779, 9.733], [9.772, 0.879, 10.715], [6.477, 1.127, 8.057], [5.861, 0.142, 9.174], [1.346, 2.743, 15.259], [7.042, 9.886, 9.999], [5.764, 2.531, 12.268], [6.797, 8.0, 7.446], [0.77, 3.362, 9.318], [1.538, 8.068, 5.858], [9.853, 0.628, 8.126], [2.889, 5.972, 6.187], [6.051, 10.086, 6.005], [1.944, 7.41, 11.748], [1.325, 1.837, 9.381], [4.785, 4.361, 5.282], [5.568, 9.131, 11.945], [1.791, 4.267, 10.205], [0.845, 3.923, 14.303], [0.276, 0.605, 9.45], [9.567, 6.902, 5.638], [9.84, 3.398, 10.113], [7.106, 9.511, 11.586], [7.562, 6.722, 11.335], [9.976, 4.324, 5.606], [4.895, 9.647, 8.327], [7.15, 6.618, 8.239], [6.222, 2.207, 5.445], [1.947, 9.989, 18.11], [1.239, 7.356, 10.316], [7.487, 4.775, 5.173], [0.604, 3.731, 7.731], [3.409, 4.463, 6.165], [5.507, 8.925, 7.008], [6.265, 3.812, 5.731], [5.917, 2.449, 10.642], [3.554, 7.524, 11.736], [0.049, 7.833, 8.028], [8.097, 1.22, 15.581], [2.859, 7.511, 6.627], [8.71, 2.629, 12.545], [9.984, 9.557, 6.027], [5.648, 0.928, 15.18], [9.77, 0.587, 6.52], [8.683, 3.631, 21.713], [1.69, 8.882, 21.72], [6.934, 10.296, 22.198], [3.434, 1.236, 23.727], [10.175, 8.058, 16.002], [3.489, 0.736, 18.369], [1.614, 3.307, 19.638], [5.185, 2.383, 23.301], [10.407, 2.361, 19.64], [3.689, 4.422, 12.089], [3.439, 8.928, 23.678], [7.291, 1.713, 13.769], [7.137, 7.656, 19.796], [1.687, 6.16, 21.91], [6.936, 6.487, 23.723], [5.003, 7.14, 18.922], [6.935, 5.046, 22.197], [1.686, 3.633, 21.716], [2.88, 0.887, 16.199], [5.188, 3.629, 21.714], [3.435, 10.295, 22.202], [3.198, 0.04, 13.596], [8.685, 8.88, 21.717], [6.851, 6.136, 18.498], [-0.063, 6.487, 23.725], [5.184, 0.909, 21.913], [6.936, 1.238, 23.723], [2.368, 8.343, 15.143], [1.374, 6.834, 15.989], [0.383, 10.373, 14.446], [8.684, 2.384, 23.298], [3.437, 3.678, 23.672], [2.422, 7.18, 19.13], [1.688, 7.632, 23.303], [1.686, 0.91, 21.912], [-0.065, 1.238, 23.725], [3.437, 6.485, 23.723], [5.013, 2.072, 17.796], [3.351, 6.454, 16.762], [3.424, 2.179, 19.878], [-0.064, 10.297, 22.201], [3.436, 5.046, 22.197], [8.692, 9.024, 19.453], [8.276, 10.123, 17.761], [5.173, 3.357, 19.373], [9.528, 10.182, 15.872], [3.337, 4.763, 19.789], [1.309, 8.637, 12.563], [6.824, 4.65, 20.06], [5.186, 7.632, 23.299], [1.686, 2.383, 23.301], [-0.065, 8.928, 23.676], [5.431, 8.95, 19.659], [3.559, 9.898, 20.059], [2.037, 2.51, 17.826], [8.685, 0.907, 21.91], [1.545, 8.848, 19.617], [5.184, 8.881, 21.714], [6.715, 0.921, 17.234], [-0.141, 10.014, 20.112], [5.186, 6.158, 21.908], [7.264, 2.282, 18.758], [6.933, 8.929, 23.673], [1.457, 5.341, 14.787], [6.936, 3.68, 23.675], [6.988, 10.152, 20.117], [-0.067, 3.68, 23.672], [-0.065, 5.048, 22.198], [8.686, 7.632, 23.302], [8.686, 6.159, 21.911], [0.018, 4.892, 20.017], [8.712, 3.339, 19.633], [0.112, 1.018, 16.873], [7.518, 0.196, 12.578], [7.864, 9.024, 15.295], [3.861, 2.726, 14.257], [4.792, 5.205, 14.674], [5.254, 10.07, 17.944], [4.849, 3.881, 13.369], [9.994, 6.082, 18.649], [4.853, 6.7, 15.518], [4.936, 7.755, 14.055], [8.337, 4.697, 13.593], [1.808, 9.509, 13.98], [3.948, 1.069, 14.776], [8.281, 7.447, 15.864], [0.72, 5.691, 17.508], [8.589, 7.222, 17.837], [9.751, 4.026, 14.481], [10.3, 7.601, 19.536], [8.647, 4.861, 18.306], [6.836, 3.739, 14.114], [5.123, 4.854, 18.061], [3.651, 6.081, 18.521], [6.424, 6.797, 16.524], [8.24, 6.247, 14.524]]}, "run_times": ["melt and quench of 2 cells with the learned potential PET-MAD, 64 runs (168 atoms): 2,103 to 5,665 s each on 4 vCPUs (AMD EPYC, Intel Xeon).", "r²SCAN relaxation, 126 runs (168 atoms): 106 to 608 s each on 16 vCPUs (AMD EPYC, Intel Xeon).", "HSE06 single point, 4 runs (168 atoms): 455 to 755 s each on 16 vCPUs (AMD EPYC)."]}